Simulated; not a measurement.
{"formula": "Fe2Ni3Pt2", "space_group": "C2/m", "property": "orbital make-up of the electronic states", "method": {"name": "r²SCAN, with Löwdin's projections of the states", "program": "our DFT code", "known_error": "In our tests on 61 crystals, our DFT code and VASP agreed within 0.05 eV on a centre and 1 point on a share nine times in ten, but another choice of orbitals often changes a share by 10 to 60% of itself, and typically moves a centre by 0.1 eV, or by 0.3 for an early metal's d and 0.7 for a metal's p."}, "notes": ["Our DFT code projects the states on free atoms' orbitals, made orthogonal by Löwdin's method, and our own script averages over energy, so counts and shares are approximate.", "A shell's centre is the mean energy of the middle 80% of its filled states, over all its element's atoms, and its marks are the means around their 10% and 90% points. Its count includes its share of the bonds, so a formally empty shell has one too.", "Energies are from the Fermi level, and states are counted down to −12 eV. A shell may have gaps between its marks, so its centre is a mean and needn't be a level. Weight in a distant band can pull a mark far out, and the centre too.", "Densities of states are of both spins, and are converged to about 5%, except beside narrow peaks and in dips. Those at the Fermi level are averaged over about 0.1 eV, so beside a steep edge they take in its tail.", "The rest of the states lies in shells that aren't named, such as most elements' outer s, or in no orbital, as between the atoms. Most metals' empty p shells aren't projected on, so their neighbours' counts and shares take in part of that weight.", "These states are calculated without spin–orbit coupling, which would split Pt 5d.", "The remaining notes are on the crystal's structure and ground state.", "r²SCAN puts the magnetic metals Cr, Fe and Co too low in energy beside many of their compounds, so one that has been made can seem unstable, most of all where that element is among its competing phases.", "r²SCAN can give a metal moments that are too large, or that the real one lacks, and can choose the wrong order."], "structure": {"cell": {"a": 8.304, "b": 3.643, "c": 5.831, "beta": 97.46}, "sites": [["Fe", "4i", 0.1418, 0, 0.4157], ["Ni", "2a", 0, 0, 0], ["Ni", "4i", 0.2894, 0, 0.8578], ["Pt", "4i", 0.4241, 0, 0.2785]], "relaxed_in": "r²SCAN", "starting_structure": "a calculated one from the Alexandria database"}, "values": {"filled_shells": {"Fe 3d": {"electrons_per_atom": 6.6, "centre_eV": -3.43, "lower_mark_eV": -5.7, "upper_mark_eV": -1.0}, "Ni 3d": {"electrons_per_atom": 8.8, "centre_eV": -2.11, "lower_mark_eV": -4.3, "upper_mark_eV": -0.8}, "Pt 5d": {"electrons_per_atom": 9.0, "centre_eV": -4.07, "lower_mark_eV": -6.0, "upper_mark_eV": -1.3}}, "states_at_the_fermi_level_per_eV_per_atom": 0.89, "mean_states_per_eV_per_atom_in_ranges_from_the_fermi_level": {"−1.5 to 0 eV": 1.34, "−0.3 to 0 eV": 0.74, "0 to 0.3 eV": 0.83, "0 to 1.5 eV": 0.83}, "shares_at_the_fermi_level_percent": {"Ni 3d": 50, "Fe 3d": 26, "Pt 5d": 12, "the rest": 12}, "states_at_the_fermi_level_per_eV_per_atom_of_its_element": {"Fe 3d": 0.82, "Ni 3d": 1.04, "Pt 5d": 0.36}}, "ground_state": {"method": "r²SCAN", "program": "our DFT code", "energy_above_hull_meV_per_atom": 76, "magnetic_order": "ferromagnetic"}, "notes_on_the_results": {"notes": ["Within 1.5 eV of the Fermi level the density of states, per eV and atom and averaged over about 0.1 eV, is highest (2.26) at −1.30 eV. Within 1.5 eV of the Fermi level it is lowest (0.66) at −0.25 eV."]}, "run_times": {"this_property": ["Our DFT code, r²SCAN single point with density of states (7 atoms, 726 k-points, 4,800-point k-mesh for the density of states, spin-polarised): 1.9 min on 16 vCPUs (AMD EPYC)."]}}